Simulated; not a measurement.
{"formula": "TaTeO5", "space_group": "P1", "property": "Pockels effect", "method": {"name": "r²SCAN perturbation theory for χ⁽²⁾, the Raman tensors, the Born charges and the vibrations at Γ, in a clamped cell at 0 K and at low optical frequency", "program": "The DFT code, with our own scripts for combining those by Veithen, Gonze and Ghosez's formula", "known_error": "In our tests on ten bulk crystals with gaps over 1.5 eV in r²SCAN, a main entry was typically 16% from the measured one and 0.6 to 1.3 times it, but three or four times off against films of AlN and GaN, and other entries were rougher."}, "notes": ["r is in Voigt's notation, with x along a and y in the plane of a and b. Symmetry gives the entries that aren't listed, and all change sign in the inverted crystal.", "Each largest value is over all polarisations of the light and directions of the field. The field's sense, which isn't given, is the one that makes r positive, and its parts' signs follow that.", "A field E changes the refractive index n by −n³rE/2.", "The electrons' and the ions' parts are given for the six largest entries only.", "The values leave out spin–orbit coupling.", "The remaining notes are on the crystal's structure and ground state.", "The gap in r²SCAN is typically 20 to 30% too narrow, by our tests."], "values": {"largest_r_pm_per_V": 16.2, "largest_n3r_pm_per_V": 218, "largest_n3r_over_the_permittivity_along_the_field_pm_per_V": 5.85, "of_the_largest_r": {"light_polarised": "at θ = 68° from z and φ = −139° from x", "field": "at θ = 65° from z and φ = −126° from x", "electrons_part_pm_per_V": 2.72, "ions_part_pm_per_V": 13.5, "clamped_permittivity_along_the_field": 38.9, "vibrations_that_give_most": [{"frequency_cm-1": 103, "part_pm_per_V": 3.55, "kinetic_energy": "45% on Ta, 39% on Te and 16% on O"}, {"frequency_cm-1": 247, "part_pm_per_V": 2.66, "kinetic_energy": "58% on O, 31% on Ta and 11% on Te"}, {"frequency_cm-1": 143, "part_pm_per_V": 1.86, "kinetic_energy": "56% on Te and 36% on O"}]}, "of_the_largest_n3r_over_the_permittivity": {"light_polarised": "at θ = 65° from z and φ = −135° from x", "field": "at θ = 70° from z and φ = −162° from x", "refractive_index": 2.38, "r_pm_per_V": 13.5, "electrons_part_pm_per_V": 2.58, "ions_part_pm_per_V": 10.9, "clamped_permittivity_along_the_field": 31.0, "vibrations_that_give_most": [{"frequency_cm-1": 103, "part_pm_per_V": 2.12, "kinetic_energy": "45% on Ta, 39% on Te and 16% on O"}, {"frequency_cm-1": 143, "part_pm_per_V": 1.91, "kinetic_energy": "56% on Te and 36% on O"}]}, "r_pm_per_V": {"r62": -9.67, "r53": -5.9, "r21": -5.56, "r32": -5.49, "r11": -4.45, "r31": -3.49, "r13": 3.36, "r12": -3.07, "r61": -2.57, "r23": 2.53, "r22": -2.21, "r51": 2.02, "r43": -1.79, "r52": 1.72, "r41": 1.27, "r33": -1.01, "r63": 0.73, "r42": -0.68}, "electrons_parts_pm_per_V": {"r62": -1.63, "r53": -1.08, "r21": -1.46, "r32": -1.02, "r11": -0.83, "r31": -1.05}, "ions_parts_pm_per_V": {"r62": -8.04, "r53": -4.82, "r21": -4.11, "r32": -4.47, "r11": -3.62, "r31": -2.44}, "refractive_indices_for_light_polarised": {"at θ = 71° from z and φ = −29° from x": 2.138, "at θ = 29° from z and φ = 100° from x": 2.276, "at θ = 69° from z and φ = −127° from x": 2.384}}, "structure": {"cell": {"a": 4.83, "b": 5.51, "c": 7.335, "alpha": 69.7, "beta": 73.77, "gamma": 76.38}, "sites": [["Ta", "1a", 0, 0, 0], ["Ta", "1a", 0.0314, 1.002, 0.5026], ["Te", "1a", 0.4866, 0.5218, 0.7205], ["Te", "1a", 0.5301, 0.506, 0.2197], ["O", "1a", 0.1669, 0.6626, 0.1496], ["O", "1a", 0.1944, 0.8272, 0.7694], ["O", "1a", 0.206, 0.2958, 0.8259], ["O", "1a", 0.3372, 0.2081, 0.3904], ["O", "1a", 0.3469, 0.6736, 0.4727], ["O", "1a", 0.6279, 0.3913, 0.9635], ["O", "1a", 0.6537, 0.8955, 0.0303], ["O", "1a", 0.7609, 0.7517, 0.6135], ["O", "1a", 0.7664, 0.2618, 0.6134], ["O", "1a", 0.9585, 0.0853, 0.2426]], "relaxed_in": "r²SCAN", "starting_structure": "a calculated one from the Alexandria database"}, "ground_state": {"method": "r²SCAN", "program": "dft", "energy_above_hull_meV_per_atom": 64, "magnetic_order": "none"}, "notes_on_the_results": {"notes": ["The electrons' response keeps r²SCAN's own gap, which is about 2.8 eV on its k-mesh, though a mesh can miss the band edges. The cell is clamped, as above its acoustic resonances, so the part that a piezoelectric strain adds is left out.", "The product n³r is largest for about the same light and field as r."]}, "run_times": {"this_property": ["r²SCAN DFPT Raman tensors and χ⁽²⁾ with their ground state (14 atoms, 60 k-points, 144-point k-mesh for the density and further k-points of its own for the field's response): 9.3 min on 16 vCPUs (Intel Xeon).", "r²SCAN DFPT Γ-point phonons, permittivity and Born charges with their ground state (14 atoms, 96 k-points, further k-points of its own for the field's response): 98 s on 16 vCPUs (Intel Xeon).", "Together these used 2.9 vCPU-hours."]}}